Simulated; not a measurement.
{"formula": "Ta2Nb4W", "space_group": "P-1", "property": "optical response and colour of a metal", "method": {"name": "r²SCAN", "program": "dft", "known_error": "In our tests on 21 metals, its reflectance near 633 nm missed the measured one by 4 percentage points in the median, but by 19 to 28 in copper, TiN and AuAl₂, and in an earlier test by 38 in VN."}, "notes": ["The spectrum is that of independent particles, without local fields or spin–orbit coupling. The free electrons' damping isn't calculated, but taken as 0.1 eV. The transitions between bands are smeared by 0.1 eV, and their lifetimes, which would smooth peaks and dips, are left out.", "A reflectance is a flat surface's at normal incidence, and the colour is that of its mirror reflection in daylight. They and ε are means over polarisations. The film is free-standing and has that mean ε, and the sunlight is AM1.5G. The sphere is far smaller than the wavelength, and a value for a range is a mean over photon energy.", "The lowest plasmon is taken as the first energy at which ε₁ rises through zero with an ε₂ under 2, or under 5 if that zero is sharp. The strongest peak of energy loss can lie far higher. Over 8 eV ε₁ often grazes zero, so the plasmon can be many eV wide, and another zero could have counted. Its energy hasn't been tested against measurement."], "structure": {"cell": {"a": 2.852, "b": 7.103, "c": 7.129, "alpha": 117.78, "beta": 97.95, "gamma": 97.17}, "sites": [["Ta", "2i", 0.2862, 0.7165, 0.1389], ["Nb", "2i", 0.131, 0.86, 0.5749], ["Nb", "2i", 0.4344, 0.5751, 0.7159], ["W", "1a", 0, 0, 0]], "relaxed_in": "r²SCAN", "starting_structure": "a calculated one from the Alexandria database"}, "values": {"unscreened_plasma_energy_of_free_electrons_eV": 6.98, "least_unscreened_plasma_energy_over_polarisations_eV": 6.81, "polarisation_of_plasmon_and_onset": "none, as they are those of the mean ε", "lowest_plasmon_eV": 14.03, "interband_onset_eV": null, "reflectance_percent": {"450 nm": 53, "550 nm": 52, "633 nm": 54, "650 nm": 54}, "permittivity_at_633_nm": {"ε1": -1.7, "ε2": 18}, "interband_ε2": {"0.5 eV": 82, "0.75 eV": 23, "1 eV": 12, "1.25 eV": 11, "1.5 eV": 13, "2 eV": 18, "3 eV": 19, "5 eV": 22}, "plasmonic_quality_−ε1/ε2_at_633_nm": 0.1, "colour_CIELAB": {"L*": 78, "a*": 1, "b*": 0, "C*": 1}, "sunlight_absorbed_by_an_opaque_piece_percent": 32, "daylight_through_a_10_nm_film_percent": 24, "width_of_hyperbolic_range_eV": 0.0, "absorption_of_a_small_sphere_in_water_um2_per_um3": {"400 to 700 nm": 13, "700 to 1350 nm": 4.9}, "mean_interband_ε2_from_800_to_2500_nm": 21}, "ground_state": {"method": "r²SCAN", "program": "dft", "energy_above_hull_meV_per_atom": 23, "magnetic_order": "none"}, "notes_on_the_results": {"notes": ["The free electrons' plasma energy is 6.98 eV (7.2 nearly perpendicular to the ab plane, 6.9 at 27° from b and 6.8 at 20° from a). The mean ε₁ first rises through zero at 2.19 eV, but with an ε₂ of 18 that is too damped to count as a plasmon. The lowest zero that is sharp, or has little loss, is the plasmon at 14.03 eV.", "Up to 8 eV, the mean ε₂ of the transitions between bands has local peaks of 20 at 2.8 eV and 22 at 5.1 eV. It is already over 1 at 0.3 eV, the lowest energy that is looked at, so no onset is given. A clear window, in which it stays under 1 just above the plasmon, is looked for only where the plasmon lies under 5 eV.", "The absorption of a small sphere of it in water has no strong, clear peak between 0.5 and 5 eV. The sphere's plasmon needs ε₁ near −3.5 and a small ε₂.", "From 2.85 eV to 2.95 eV, ε₁ is negative for one polarisation and positive for another, and that is the widest of several such stretches. But to count as hyperbolic it has to be larger in size than ε₂ in both, and no such range is 0.05 eV wide. Within that stretch it comes nearest at 2.91 eV, where ε is −0.48 + 20i at 32° from b and 0.43 + 20i at 58° from a."]}, "run_times": {"this_property": ["r²SCAN single point with independent-particle optics (7 atoms, 540 k-points, 120 bands, k·p interpolation between the k-points): 69 s on 16 vCPUs (AMD EPYC)."]}}